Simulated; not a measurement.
{"property": "capture of carriers at a defect's level", "host": "monoclinic HfO₂", "formula": "HfO2", "space_group": "P2_1/c", "defect": "Ca on a site of Hf next to N on a site of O", "symbol": "Ca_Hf–N_O", "level": "(+2/+1)", "lies_on": "site 2 of O's 2 kinds (3 Hf at a mean 2.08 Å in the crystal)", "method": "Every value is calculated by DFT, and not measured, in our plane-wave PAW DFT code. Each is under its method's name: the screened hybrid HSE06; DD-r²SCAN, which is r²SCAN with a share of 1/ε∞ = 0.22 of unscreened exact exchange; the middle-range hybrid HISS; or plain r²SCAN, whose gap is too narrow. The cell has 144 sites, on r²SCAN's lattice, with one mean-value k-point and smooth cutoffs centred on 510 eV (HSE06 and HISS) and 540 eV (DD-r²SCAN and r²SCAN). Each charge's start came from a search of many sites, shapes and spins in r²SCAN and HSE06, on an earlier build. HSE06 relaxed those starts. To find two states that a downhill path joins, one charge's structure is then given the other charge and relaxed. Each method relaxed both states at those spins, and followed each along the line through the minima, with closed shells kept unpolarised. Lower electronic states were searched for at both minima's structures, and not at the other points. The points take a looser SCF tolerance than the default, which moved a test's energy by under 0.2 meV. Where the carrier leaves its orbital on the defect, the difference of the two curves is extended as a straight line. Levels have Kumagai and Oba's correction (Phys. Rev. B 89, 195205), and count from that method's own band edges. The ions beyond the cell are added, as a second vibration that a point charge displaces, to the relaxation energies, Huang–Rhys factors, light, barriers and cross-sections. Cross-sections follow Alkauskas, Yan and Van de Walle (Phys. Rev. B 90, 075202), on each method's anharmonic curves. All take HSE06's electron–phonon coupling with the bands within 26 meV of the edge, uncorrected for the cell's charge, and a point charge's Sommerfeld factor at HSE06's harmonic mean mass. That analysis is by our own code. There is no spin–orbit coupling, dispersion term, vibrational entropy or narrowing of the gap by vibrations.", "lab_check": {"result": "This kind missed most of the marks that were set before it was compared with measurements. Only its levels passed. The figures are HSE06's, mostly for Si, Ge and GaN, and no gate oxide or silicon nitride was checked.", "levels": "Passed in HSE06 and DD-r²SCAN, and missed in the other two. 55 of 57 were found, and missed by 0.13 eV on average (10% of the gap), and by up to 0.67. DD-r²SCAN's missed by 0.13, HISS's by 0.18 and r²SCAN's by 0.28. Differences within a host missed by 0.14 eV, which is 90% of their mean size, though those over 0.2 eV had the right sign in 93% of pairs. The only three in oxides (Ga₂O₃ and ZnO) were all about 0.4 eV too shallow (34 to 71% of their depth). HSE06's gaps of GaN and AlN are 8% too narrow, and the other hybrids' 5 to 16% too wide. Oxides' gaps may be further off.", "relaxation_energies": "Missed. 20 were too large by 0.17 eV on average (53% of the measured mean), as an offset and not a factor, and the other hybrids' were larger still. In GaN about 0.07 eV of that comes from how the measured ones are defined. Changes within a host were good to 28%, and those over 0.1 eV had the right sign in 96% of pairs. Ten phonon energies were 37% too low, largely as they leave out the ions beyond the cell.", "light": "Missed. All 16 energies were too low, by 0.45 eV on average (17%; DD-r²SCAN's missed by 12% and HISS's by 11%) and by up to 1.3 in ZnO, though changes over 0.2 eV within a host all had the right sign. Ten widths in GaN were within 11% on average, but their order was unreliable.", "cross_sections": "Missed badly. 30 of 44 got a value. The 16 that release under three times their relaxation energy were off by a median factor of 10, and by up to 10⁵. The other 14 were off by a median factor of about 6,000, and by up to 10¹⁰ or more, nearly all too low, as were all 7 at attractive centres.", "barriers": "Missed. The cross-sections' own had a value for only 11, which missed by 0.02 eV on average, or as much as their size. Of the 16 classical barriers on the curves, 8 were under 0.1 eV, and the rest were 0.12 to 2.3 eV. So a high barrier or a small cross-section here doesn't show that the real capture is slow."}, "known_error": "A random sample, of 69 levels of 25 defects, was repeated in HSE06 in a cell about twice as large, at one k-point. In gaps over 2 eV the levels moved by 0.3% of the gap on average, the relaxation energies by 1.5% of their mean and the barriers by 5% of theirs. In narrower gaps those were 1.3%, 7% and 27%, the last mostly in a few cases. Cross-sections typically moved under twofold, but at worst by over 10⁵ (in Ge). By the later, fuller set of those repeats, about one in nine distances between the minima, and one in seven Huang–Rhys factors, moved by 10% or more. Searching 26 crossings in all coordinates changed their barriers by about 20% of their mean, and lowered 5 by over 0.1 eV. In a small cell, VASP's HSE06 repeated 172 sums of the two relaxation energies to 0.3% of their mean in the wider gaps, and to 0.5% in the narrower. In one more it ended in another electronic state, and was 55% higher. A barrier that rests on an extended curve is rough. Searching 61 defects again, with three times the random moves, found a lower state at 7 of their 183 stable charges (4%).", "definitions": "Q is the mass-weighted distance along the straight line from the higher charge's minimum (x = 0) to the lower's (x = 1). A charge's relaxation energy is its energy at the other's structure above its own minimum. Its phonon energy is from the cell's curvature along Q about that minimum, and its Huang–Rhys factor counts the phonons in its relaxation. A barrier on the curves is the least classical energy at which the two states meet, with the carrier at its band's edge. Tunnelling or a crossing off the line can make a real activation energy far lower, and a repulsive centre's field adds to it. Marcus's is (released − λ)²/4λ, for the mean relaxation energy λ, where the two are within twofold. A capture is inverted if it releases more than the final charge's relaxation energy. Light's energies are vertical ones, between the level and that band's edge. They're given where they lie in the gap and both charges keep the carrier on the defect, and don't show that it glows. A width is at half height, for a Gaussian. It takes one vibration along the line for all those in the cell, and so is narrower than they would give wherever soft and stiff ones both take part. A cross-section is for direct capture by many phonons alone, into one final structure, and is the coefficient over √(3kT/m), with the density-of-states mass. It leaves out capture through excited or hydrogen-like states, other vibrations, Auger capture and light, so a real one can be far larger. The carrier is taken to be in its band, though many oxides trap holes by themselves. A host's atom between the sites, with an empty site beside it, has sometimes just swung aside by about 1 Å, with its bonds whole. A small v is a vacancy.", "notes_with_values_in_HSE06_unless_they_name_another_method": ["In this host HSE06 traps a hole with no defect, about 0.11 eV from its band's edge. So a defect binds one only by as much as its level is deeper than that.", "Some of these results are doubtful; see the notes after them."], "band_gap_eV": {"HSE06": 5.72, "DD-r²SCAN": 6.58, "HISS": 6.58, "r²SCAN": 4.59}, "level_above_valence_band_eV": {"HSE06": 1.53, "DD-r²SCAN": 1.71, "HISS": 1.95, "r²SCAN": 0.6}, "distance_between_the_minima_u½Å": {"HSE06": 6.19, "DD-r²SCAN": 6.2, "HISS": 6.26, "r²SCAN": 6.03}, "longest_move_of_an_atom_Å": {"HSE06": 0.7, "DD-r²SCAN": 0.71, "HISS": 0.71, "r²SCAN": 0.69}, "part_of_each_relaxation_energy_from_ions_beyond_the_cell_eV": 0.28, "states": [{"charge": 2, "net_spin_μB": 1, "structure_in_HSE06": "One O lies between the sites, with 1 N at 1.29 Å, 2 Hf at 2.20 to 2.76 Å, 4 O at 2.26 to 2.73 Å and 1 Ca at 2.41 Å. One Ca lies on a 7-fold site of Hf, with 6 O at 2.18 to 2.41 Å and 1 N at 2.67 Å. One N lies between the sites, with 2 O at 1.29 to 1.38 Å, 1 Hf at 2.23 Å and 1 Ca at 2.67 Å. A 3-fold site of O is empty, 1.07 Å from the O, 2.24 Å from the Ca and 2.31 Å from the N. A 3-fold site of O is empty, 2.07 Å from the O, 2.17 Å from the Ca and 1.19 Å from the N. The two empty sites are 2.79 Å apart.", "relaxation_is_a_rough_one_from_an_extended_curve_in": "HSE06, DD-r²SCAN, HISS and r²SCAN", "relaxation_energy_eV": {"HSE06": 2.11, "DD-r²SCAN": 2.08, "HISS": 2.51, "r²SCAN": 1.7}, "phonon_energy_meV": {"HSE06": 66, "DD-r²SCAN": 65, "HISS": 72, "r²SCAN": 56}, "Huang_Rhys_factor": {"HSE06": 31.0, "DD-r²SCAN": 31.0, "HISS": 34.0, "r²SCAN": 29.0}}, {"charge": 1, "net_spin_μB": 2, "structure_in_HSE06": "One Ca lies on a 7-fold site of Hf, with 6 O at 2.13 to 2.42 Å and 1 N at 2.37 Å. One N lies between the sites, with 1 O at 1.25 Å, 2 Hf at 2.30 to 2.93 Å and 1 Ca at 2.37 Å. A 3-fold site of O is empty, 2.27 Å from the Ca and 1.17 Å from the N. Those two atoms are 2.37 Å apart.", "relaxation_is_a_rough_one_from_an_extended_curve_in": "HSE06, DD-r²SCAN, HISS and r²SCAN", "relaxation_energy_eV": {"HSE06": 4.95, "DD-r²SCAN": 5.35, "HISS": 5.67, "r²SCAN": 4.59}, "phonon_energy_meV": {"HSE06": 30, "DD-r²SCAN": 31, "HISS": 32, "r²SCAN": 29}, "Huang_Rhys_factor": {"HSE06": 160.0, "DD-r²SCAN": 170.0, "HISS": 170.0, "r²SCAN": 150.0}}], "electron_capture": {"reaction": "Ca_Hf–N_O(+2) + e⁻ → Ca_Hf–N_O(+1)", "centre": "attractive", "energy_released_eV": {"HSE06": 4.19, "DD-r²SCAN": 4.87, "HISS": 4.63, "r²SCAN": 3.99}, "barrier_rests_on_an_extended_curve_in": "HSE06, DD-r²SCAN, HISS and r²SCAN", "barrier_on_the_curves_eV": {"HSE06": 0.07, "DD-r²SCAN": 0.02, "r²SCAN": 0.04}, "no_cross_section": "No usable electron–phonon coupling was obtained."}, "hole_capture": {"reaction": "Ca_Hf–N_O(+1) + h⁺ → Ca_Hf–N_O(+2)", "centre": "repulsive", "energy_released_eV": {"HSE06": 1.53, "DD-r²SCAN": 1.71, "HISS": 1.95, "r²SCAN": 0.6}, "barrier_rests_on_an_extended_curve_in": "HSE06, DD-r²SCAN, HISS and r²SCAN", "barrier_on_the_curves_eV": {"DD-r²SCAN": 0.04, "HISS": 0.08}, "no_cross_section": "No usable electron–phonon coupling was obtained."}, "agreement_between_methods": {"the_level_lies": {"in the gap's lower half": "HSE06, DD-r²SCAN, HISS and r²SCAN"}, "the_lower_barrier_on_the_curves_is": {"neither, within 0.05 eV or both too high": "HSE06, DD-r²SCAN and HISS", "the electron's": "r²SCAN"}, "the_electron's_capture_is": {"not inverted": "HSE06, DD-r²SCAN, HISS and r²SCAN"}, "the_hole's_capture_is": {"not inverted": "HSE06, DD-r²SCAN, HISS and r²SCAN"}, "range_of_λ_among_the_hybrids_as_percent_of_its_mean": 15}, "atoms_in_HSE06": {"orbital_that_takes_the_carrier": "By Löwdin's projections at x = 0.5 and one k-point, which can make like atoms differ, it has 39% on N1 (mostly p), 34% on O2 (mostly p) and 12% on O1 (mostly p), and 1% on the half of the atoms that is furthest from the defect.", "bonds_and_near_distances_that_change_most_Å_from_+2_to_+1": ["O2–N1 1.379 → 2.553", "Hf3–O1 2.760 → 2.359", "Hf6–O2 2.428 → 2.119", "Ca1–N1 2.669 → 2.367", "O2–Hf5 2.344 → 2.077", "Hf2–O2 2.252 → 2.065"], "columns": "atom | place at x = 0, in Å from the defect's middle | move to x = 1, in Å | moments at x = 0 and 1, in μB | Bader charges likewise", "nearest_atoms": ["Ca1 | -0.86 -1.29 -0.59 | -0.04 -0.10 -0.03 | 0.01 0.06 | 1.60 1.58", "N1 | 0.37 1.06 -0.29 | 0.04 -0.55 0.20 | 0.48 1.16 | 0.10 -0.09", "O1 | 0.18 0.38 0.79 | 0.08 -0.41 0.22 | 0.24 0.48 | -0.78 -0.74", "O2 | 0.64 2.40 -0.12 | 0.34 0.59 -0.17 | 0.12 0.06 | -0.87 -1.34", "O3 | 1.10 -2.16 -0.21 | -0.01 -0.06 0.00 | 0.00 0.01 | -1.37 -1.36", "O4 | -1.56 -2.74 -2.06 | -0.02 -0.03 -0.03 | 0.00 0.00 | -1.40 -1.40", "Hf1 | -1.38 1.14 2.15 | 0.00 -0.01 -0.01 | 0.01 0.03 | 2.76 2.76", "Hf2 | 2.43 1.42 -1.07 | -0.15 0.11 0.12 | 0.04 0.06 | 2.71 2.73", "O5 | -1.99 -2.77 0.69 | -0.01 -0.04 0.01 | 0.00 0.00 | -1.40 -1.40", "Hf3 | 1.86 -1.66 1.60 | -0.02 -0.02 0.01 | 0.01 0.03 | 2.74 2.74", "Hf4 | -0.44 1.09 -3.27 | -0.01 -0.01 -0.02 | 0.00 0.01 | 2.75 2.74", "O6 | -1.83 -0.02 -2.23 | 0.00 -0.02 0.00 | 0.01 0.01 | -1.41 -1.41", "O7 | -2.41 0.04 0.58 | 0.04 -0.01 -0.01 | 0.00 0.01 | -1.41 -1.42", "O8 | 1.34 2.07 -2.70 | -0.02 -0.07 -0.04 | 0.00 0.00 | -1.38 -1.38", "O9 | 0.37 2.28 2.51 | 0.05 -0.12 -0.13 | 0.00 0.00 | -1.34 -1.36", "Hf5 | -0.93 4.08 -0.57 | 0.15 -0.03 0.01 | 0.01 0.00 | 2.76 2.78", "Hf6 | 1.66 3.62 1.72 | -0.01 -0.01 -0.09 | 0.00 0.00 | 2.77 2.77"]}, "curves_in_HSE06": {"columns": "x | Q in u½Å | the cell's energy in eV above its own minimum, of Ca_Hf–N_O(+2) | of Ca_Hf–N_O(+1). Brackets mark a point that the curve leaves out, as one charge's electrons are changing their state there or before it, and a dash one that wasn't obtained.", "points": ["-0.28 | -1.72 | 2.667 | –", "-0.22 | -1.37 | 1.440 | –", "-0.16 | -0.98 | 0.606 | –", "-0.14 | -0.86 | 0.450 | (4.443)", "0.00 | 0.00 | 0.000 | (3.962)", "0.17 | 1.03 | 0.260 | 3.376", "0.33 | 2.06 | 0.662 | 2.113", "0.50 | 3.10 | 0.993 | 1.128", "0.67 | 4.13 | 1.239 | 0.483", "0.83 | 5.16 | 1.471 | 0.118", "1.00 | 6.19 | (1.666) | 0.000", "1.18 | 7.31 | (1.860) | 0.132", "1.39 | 8.58 | (2.317) | 0.594", "1.60 | 9.88 | – | 1.401", "1.81 | 11.22 | – | 2.611"]}, "host_crystal": {"primitive_cell_Å": ["5.1136 0.0000 -0.0068", "0.0000 5.1816 0.0000", "-0.8647 0.0000 5.2237"], "supercell_matrix": [[-1, 2, -1], [1, 2, 1], [2, -1, -1]], "nearest_image_Å": 12.4, "means_over_directions_in_r²SCAN": {"optical_permittivity": 4.55, "static_permittivity": 17.6, "mean_longitudinal_optical_phonon_meV": 83}, "masses_of_one_band_and_valley_in_HSE06": {"electron": {"density_of_states": 1.6, "harmonic_mean": 1.3}, "hole": {"density_of_states": 3.1, "harmonic_mean": 2.7}}}, "notes_on_the_results": {"notes_with_values_in_HSE06_unless_they_name_another_method": ["This Ca_Hf–N_O(+2) lies 0.22 eV above the lowest that was found at that charge, and so is metastable. The level between the two charges' lowest states is at 1.75 eV from the valence band's edge.", "In Ca_Hf–N_O(+2), N has left its site.", "In Ca_Hf–N_O(+1), N has left its site.", "In HSE06, DD-r²SCAN, HISS and r²SCAN an atom moves by over 0.6 Å, so one straight vibration describes the change only roughly."]}, "run_times": ["HSE06 relaxation and search for lower electronic states in our DFT code, 4 runs (144 atoms): 36 to 64 s each on one H100.", "HSE06 in our DFT code: both charges' relaxations, the points of both curves, and the searches for lower electronic states (144 atoms): 320 s on one H100.", "HSE06 relaxation of the perfect supercell, and band edges in the primitive cell, in our DFT code (144 atoms): 19 s on one H200.", "HSE06 electron–phonon couplings with the band edges in our DFT code (144 atoms): 201 s on one H100.", "DD-r²SCAN in our DFT code: both charges' relaxations, the points of both curves, and the searches for lower electronic states (144 atoms): 369 s on one H100.", "DD-r²SCAN relaxation of the perfect supercell, and band edges in the primitive cell, in our DFT code (144 atoms): 17 s on one H200.", "HISS in our DFT code: both charges' relaxations, the points of both curves, and the searches for lower electronic states (144 atoms): 451 s on one H100.", "HISS relaxation of the perfect supercell, and band edges in the primitive cell, in our DFT code (144 atoms): 49 s on one H200.", "r²SCAN in our DFT code: both charges' relaxations, the points of both curves, and the searches for lower electronic states (144 atoms): 1,811 s on 32 vCPUs (Intel Xeon 6975P-C).", "r²SCAN relaxation of the perfect supercell, and band edges in the primitive cell, in our DFT code (144 atoms): 20 s on 32 vCPUs (AMD EPYC)."]}